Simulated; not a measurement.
{"title": "Surface group's replacement, on hydroxylated bixbyite In₂O₃(111), with 3.4 bridging OH per nm²: H₂O₂ replaces a surface OH with OOH, releasing H₂O", "sort": "surface group's replacement", "process": "Steps of this sort occur in a surface's treatment before or during atomic layer deposition. These molecules and this surface are one of many combinations that were calculated for comparison, and need not be a working process.", "equation": "OH* + H₂O₂ → OOH* + H₂O", "notation": "A star marks what is bound to the surface.", "surface": "hydroxylated bixbyite In₂O₃(111), with 3.4 bridging OH per nm²", "molecules": ["H₂O₂, hydrogen peroxide", "H₂O, water"], "series": [{"series": "on several surfaces: H₂O₂ replaces a surface OH with OOH, releasing H₂O", "what_changes": "the surface", "here": "hydroxylated bixbyite In₂O₃(111), with 3.4 bridging OH per nm²"}, {"series": "on hydroxylated bixbyite In₂O₃(111), with 3.4 bridging OH per nm²: HY replaces a surface OH with Y, releasing H₂O", "what_changes": "the molecule HY", "here": "H₂O₂"}], "method": {"slab": "The slab was cut from the bulk crystal, with 3 trilayers, of which the lowest is held. Water was split on it, at places that were sought with the learned potential PET-MAD and ranked in r²SCAN+rVV10. Its back has the same ending, which is held too. The cell has r²SCAN+rVV10's own lattice constants. For this record DFT relaxed all but the 49 held atoms of the slab's 138 (In₄₈H₁₂O₇₈), in a periodic cell of 14.32 by 14.32 Å at 120° (1.78 nm²) that is 25 Å high.", "dft": "Plane-wave PAW DFT in our DFT code, with a cutoff of 540 eV (around which the plane waves fade out), the Γ point alone, Gaussian smearing of 0.01 eV and a dipole correction. Each gas is one molecule in a box, at the same cutoff. Structures were converged on r²SCAN+rVV10's own forces, to 0.03 eV/Å unless a doubt says otherwise, by our optimiser, in which a learned potential only chooses the next point. Each energy is then a single point with a search for lower electronic states, magnetic ones included. The values in HSE06-D3(BJ), rev-vdW-DF2, RPBE and ωB97M-V are such single points on r²SCAN+rVV10's structures, and not those methods' own minima or saddles. RPBE has no dispersion term, so can put a state that dispersion binds, as it does a large adsorbed molecule, far too high.", "search": "Paths were searched with the potential PET-MAD (PET-MAD-S 1.6, learned from r²SCAN without spin), with D3(BJ) added. From 4 choices of reacting atoms it relaxed 219 poses with the bonds half made, tried to climb from 33 of them to saddles, and drove the bonds from 20 other starts, and found 25 paths, repeats included. The choices were of these sorts: in place of an OH bonded to two In, with the molecule's hydrogen going straight to the OH; in place of an OH bonded to two In, with the molecule's proton passed on by an OH bonded to three In. A second learned potential made 155 further searches for saddles and relaxed 200 poses of the adsorbed gas. The path that is given began as the second potential's proposal. 8 of the lowest paths were then tried in DFT. The record gives one that runs downhill from the gas if there is one, and otherwise the lowest, preferring those without side reactions. Each saddle has a negative curvature in DFT, and was followed down on both sides. A lower path, or another reaction altogether, may exist. Any barrier between the gas and the path's start wasn't searched for in DFT.", "zero_point_terms": "They are harmonic, from the vibrations of 18 atoms at and around the reacting bonds, with all the others held. Each is for r²SCAN+rVV10's own states, and needn't suit a method whose value is between others.", "warnings": "The optimiser's points go through the program's interface for dynamics, which can warn of a trajectory's energy whenever the search jumps to an unrelated structure. A real change of electronic state at a given structure shows against its single point, and is then listed as a doubt."}, "known_errors": ["This sort of step hasn't been checked against measurements. Where 17 of our saddles' energies from the gas were set against experiments, mostly for small molecules on silicon and metals, r²SCAN+rVV10 was off by 0.38 eV on average (70% of their mean size), and too low in 16. On the same structures the error was 0.30 eV (55%) in rev-vdW-DF2, 0.28 eV (51%) in RPBE.", "In 97 random steps of this kind, searched with one potential, a second search with twice the tries found a path more than 0.1 eV lower, or one with no barrier, in 16, where barriers averaged 0.9 eV. Three slower ones hadn't ended, and neither search can find a mechanism that wasn't among its routes.", "On our structures, mostly of non-metals, VASP's single points repeated 133 of r²SCAN+rVV10's barriers to 0.008 eV on average (1% of their mean size), and 159 reaction energies to 0.012 eV (1%). A finer k-mesh moved such values by under 0.01 eV on average (under 1%), and by 0.17 eV at most.", "Energies are electronic ones, extrapolated to no smearing, with no zero-point, thermal or entropy terms and no spin–orbit coupling. They hold for this slab and coverage, and the slab's size wasn't varied for this case."], "doubts": ["Some of these results are doubtful; see the notes after them."], "reacting_bonds": {"site_and_mechanism": "in place of an OH bonded to two In, with the molecule's hydrogen going straight to the OH", "bonds_to_form": ["H141–O130", "In109–O139"], "bonds_to_break": ["O139–H141"], "bonds_free_to_break_or_stay": ["In109–O130", "In115–O130"]}, "outcome": "Two saddles were found on the path. The path's largest rise is from the adsorbed complex to the products apart.", "values": [{"quantity": "barrier", "definition": "The energy of saddle 1 less that of the adsorbed complex. It's the path's largest rise from a minimum to a later saddle. The path itself starts 0.42 eV above the latter, and no barrier between those two was calculated. In HSE06-D3(BJ) and RPBE, another of the path's saddles or minima gives a larger value, which is the one given.", "eV": {"r²SCAN+rVV10": 0.43, "HSE06-D3(BJ)": 0.44, "rev-vdW-DF2": 0.44, "RPBE": 0.46, "ωB97M-V": 0.43}, "agreement": "The slab's 4 methods with dispersion span 0.01 eV, or 2% of r²SCAN+rVV10's value.", "zero_point_term_to_add_eV": {"r²SCAN+rVV10": -0.06}}, {"quantity": "saddle's energy from the gas", "definition": "The energy of saddle 1 less that of the reactants apart. It's negative where the saddle lies below the gas's level. In HSE06-D3(BJ) and RPBE, another of the path's saddles or minima gives a larger value, which is the one given.", "eV": {"r²SCAN+rVV10": -1.09, "HSE06-D3(BJ)": -0.97, "rev-vdW-DF2": -0.88, "RPBE": -0.22, "ωB97M-V": -0.96}, "agreement": "The slab's 4 methods with dispersion agree on the sign, and span 0.21 eV, or 19% of r²SCAN+rVV10's value. RPBE, without dispersion, has the same sign as r²SCAN+rVV10.", "zero_point_term_to_add_eV": {"r²SCAN+rVV10": 0.02}}, {"quantity": "reverse barrier", "definition": "The energy of saddle 1 less that of intermediate 1. It's the largest such rise on the way back from the path's end. In RPBE, another of the path's saddles or minima gives a larger value, which is the one given.", "eV": {"r²SCAN+rVV10": 0.14, "HSE06-D3(BJ)": 0.07, "rev-vdW-DF2": 0.09, "RPBE": 0.13, "ωB97M-V": 0.15}, "agreement": "The slab's 4 methods with dispersion span 0.08 eV, or 57% of r²SCAN+rVV10's value.", "zero_point_term_to_add_eV": {"r²SCAN+rVV10": -0.06}}, {"quantity": "largest rise", "definition": "Each method's own largest rise from one state to a later one, between the reactants and the products, among the states that it calculated. In r²SCAN+rVV10 it's from the adsorbed complex to the products apart.", "eV": {"r²SCAN+rVV10": 1.11, "HSE06-D3(BJ)": 1.09, "rev-vdW-DF2": 0.99, "RPBE": 0.58, "ωB97M-V": 1.02}, "agreement": "The slab's 4 methods with dispersion span 0.12 eV, or 11% of r²SCAN+rVV10's value.", "zero_point_term_to_add_eV": {"r²SCAN+rVV10": -0.11}}, {"quantity": "adsorption energy", "definition": "The energy of the adsorbed complex less that of the reactants apart. It's negative where the gas binds, before it reacts. Only places near the reacting sites were searched.", "eV": {"r²SCAN+rVV10": -1.52, "HSE06-D3(BJ)": -1.41, "rev-vdW-DF2": -1.32, "RPBE": -0.68, "ωB97M-V": -1.39}, "agreement": "The slab's 4 methods with dispersion agree on the sign, and span 0.20 eV, or 13% of r²SCAN+rVV10's value. RPBE, without dispersion, has the same sign as r²SCAN+rVV10.", "zero_point_term_to_add_eV": {"r²SCAN+rVV10": 0.08}}, {"quantity": "reaction energy", "definition": "The energy of the products apart less that of the reactants apart. It's negative where the step releases energy. The surface after was relaxed from this path's end, and may not be in its lowest form.", "eV": {"r²SCAN+rVV10": -0.41, "HSE06-D3(BJ)": -0.32, "rev-vdW-DF2": -0.33, "RPBE": -0.1, "ωB97M-V": -0.37}, "agreement": "The slab's 4 methods with dispersion agree on the sign, and span 0.09 eV, or 22% of r²SCAN+rVV10's value. RPBE, without dispersion, has the same sign as r²SCAN+rVV10.", "zero_point_term_to_add_eV": {"r²SCAN+rVV10": -0.03}}, {"quantity": "reaction energy before anything leaves", "definition": "The energy of the path's end less that of the reactants apart.", "eV": {"r²SCAN+rVV10": -1.14, "HSE06-D3(BJ)": -0.98, "rev-vdW-DF2": -0.95, "RPBE": -0.35, "ωB97M-V": -1.04}, "agreement": "The slab's 4 methods with dispersion agree on the sign, and span 0.19 eV, or 17% of r²SCAN+rVV10's value. RPBE, without dispersion, has the same sign as r²SCAN+rVV10.", "zero_point_term_to_add_eV": {"r²SCAN+rVV10": 0.08}}, {"quantity": "desorption energy of what leaves", "definition": "The energy of the products apart less that of the path's end. It includes the surface's relaxation afterwards, and no barrier to it was searched for.", "eV": {"r²SCAN+rVV10": 0.73, "HSE06-D3(BJ)": 0.66, "rev-vdW-DF2": 0.62, "RPBE": 0.25, "ωB97M-V": 0.67}, "agreement": "The slab's 4 methods with dispersion agree on the sign, and span 0.11 eV, or 15% of r²SCAN+rVV10's value. RPBE, without dispersion, has the same sign as r²SCAN+rVV10.", "zero_point_term_to_add_eV": {"r²SCAN+rVV10": -0.11}}], "rate_constants": {"about": "log₁₀ of rates in s⁻¹ over one saddle at one site, by harmonic transition-state theory. Each takes its method's energies, and r²SCAN+rVV10's quantum vibrations of the atoms that the zero-point terms cover, with those under 50 cm⁻¹ raised to that. The spread is that of the methods with dispersion. It isn't the whole error, since tunnelling, other paths, anharmonic motion and the other atoms' entropy are left out. None is given where a barrier is too low for the theory, or from a molecule that the method binds by under 3kT. They haven't been checked against measurements, and aren't rates of growth or etching.", "tables": [{"of": "From the adsorbed complex over saddle 1. The molecule can desorb instead, so this doesn't rank gases by how readily they react. In HSE06-D3(BJ) and RPBE another saddle or minimum gives a larger rise, so there the step is probably slower. The products lie above this saddle, so the whole step can be far slower.", "rates": [{"celsius": 100, "log10_per_second": {"r²SCAN+rVV10": 8.0, "HSE06-D3(BJ)": 8.7, "rev-vdW-DF2": 7.9, "RPBE": 8.7, "ωB97M-V": 7.9}, "spread_in_decades": 0.8}, {"celsius": 200, "log10_per_second": {"r²SCAN+rVV10": 9.1, "HSE06-D3(BJ)": 9.7, "rev-vdW-DF2": 9.1, "RPBE": 9.7, "ωB97M-V": 9.1}, "spread_in_decades": 0.6}, {"celsius": 300, "log10_per_second": {"r²SCAN+rVV10": 9.9, "HSE06-D3(BJ)": 10.3, "rev-vdW-DF2": 9.8, "RPBE": 10.3, "ωB97M-V": 9.8}, "spread_in_decades": 0.5}, {"celsius": 400, "log10_per_second": {"r²SCAN+rVV10": 10.4, "HSE06-D3(BJ)": 10.8, "rev-vdW-DF2": 10.4, "RPBE": 10.8, "ωB97M-V": 10.4}, "spread_in_decades": 0.4}]}, {"of": "Backwards from intermediate 1 over saddle 1. The molecule can desorb instead, so this doesn't rank gases by how readily they react. In RPBE another saddle or minimum gives a larger rise, so there the step is probably slower.", "rates": [{"celsius": 100, "log10_per_second": {"r²SCAN+rVV10": 11.8, "HSE06-D3(BJ)": null, "rev-vdW-DF2": null, "RPBE": null, "ωB97M-V": 11.6}}, {"celsius": 200, "log10_per_second": {"r²SCAN+rVV10": 12.1, "HSE06-D3(BJ)": null, "rev-vdW-DF2": null, "RPBE": null, "ωB97M-V": 12.0}}, {"celsius": 300, "log10_per_second": {"r²SCAN+rVV10": null, "HSE06-D3(BJ)": null, "rev-vdW-DF2": null, "RPBE": null, "ωB97M-V": 12.2}}]}]}, "notes": ["A separate search over sites and conformers found no product of this equation alone that lies more than 0.05 eV below this path's."], "states": {"about": "All of these are r²SCAN+rVV10's, unless a key names another method. An atom's number is its place in the cell, and a bonded neighbour is any atom within about 1.3 times the sum of the covalent radii, which at a saddle can be a mere contact. Energies count from the surface before the step, with any arriving gas far away. An imaginary wavenumber is from DFT's curvature along a direction that the optimiser's model gave, so its size is a lower limit. Stiff vibrations are the harmonic ones above 1300 cm⁻¹, of the atoms around the reacting bonds alone. A slab's gap and edges are those of the whole thin slab at its k-points, surface states and underside included, so they aren't the material's own. Where a molecule has no bound empty level, its LUMO is a state of its box. The dipole is the whole cell's, and is positive where its positive end is on top.", "in_order": [{"state": "the surface before the step", "is": "a minimum", "lengths_Å": {"In109–O130": 2.29, "In115–O130": 2.25}, "stiff_vibrations_per_cm": [3814, 3832], "bonded_neighbours_Å": {"In109": "O118 2.16, O95 2.17, O122 2.21, O84 2.24, O99 2.27, O130 2.29", "In115": "O95 2.09, O96 2.15, O124 2.17, O130 2.25, O92 2.28, O128 2.31", "O130": "H138 0.96, In115 2.25, In109 2.29"}, "bader_charges_e": {"In109": 1.97, "In115": 1.97, "O130": -1.25}, "gap_eV": {"r²SCAN+rVV10": 1.77, "HSE06-D3(BJ)": 2.74}, "band_edges_from_the_vacuum_eV": {"r²SCAN+rVV10": {"highest_filled": -5.76, "lowest_empty": -4.0}, "HSE06-D3(BJ)": {"highest_filled": -6.43, "lowest_empty": -3.69}}, "dipole_e_Å": 0.02}, {"state": "the arriving gas", "is": "a molecule of H₂O₂", "lengths_Å": {"O139–H141": 0.97}, "stiff_vibrations_per_cm": [1332, 1444, 3758, 3761], "bonded_neighbours_Å": {"O139": "H141 0.97, O140 1.45", "H141": "O139 0.97"}, "bader_charges_e": {"O139": -0.57, "H141": 0.57}, "homo_lumo_gap_eV": {"r²SCAN+rVV10": 5.92, "HSE06-D3(BJ)": 7.33}}, {"state": "the adsorbed complex", "is": "a minimum off the path, the lowest that was found with the gas whole, which may lie at another site", "energy_eV": -1.52, "lengths_Å": {"O139–H141": 1.03, "O139–In104": 2.28, "H141–O130": 1.51}, "stiff_vibrations_per_cm": [1511, 1609, 2553, 2969, 3801, 3805], "bonded_neighbours_Å": {"In104": "O99 2.11, O119 2.16, O101 2.18, O80 2.21, O96 2.24, O139 2.28", "O130": "H138 0.96, In115 2.32, In109 2.38", "O139": "H141 1.03, O140 1.46, In104 2.28", "H141": "O139 1.03"}, "bader_charges_e": {"In104": 1.95, "O130": -1.24, "O139": -0.7, "H141": 0.65, "sum over the atoms from the gas": -0.06}, "gap_eV": {"r²SCAN+rVV10": 1.78, "HSE06-D3(BJ)": 2.76}, "dipole_e_Å": -0.25, "other_bonds_since_the_reactants": "In104–O139 formed"}, {"state": "the path's start", "is": "a minimum", "energy_eV": -1.11, "lengths_Å": {"H141–O130": 1.36, "In109–O139": 2.21, "O139–H141": 1.09, "In109–O130": 3.71, "In115–O130": 2.15}}, {"state": "saddle 1", "is": "a saddle", "energy_eV": -1.09, "lengths_Å": {"H141–O130": 1.11, "In109–O139": 2.17, "O139–H141": 1.32, "In109–O130": 3.83, "In115–O130": 2.21}, "angles_deg": {"O139–H141–O130": 170, "In109–O130–H141": 36, "In115–O130–H141": 107, "H141–O139–In109": 117, "O130–In109–O139": 35}, "imaginary_wavenumber_per_cm": 42, "stiff_vibrations_per_cm": [1386, 1552, 1664, 3744, 3779, 3803], "bonded_neighbours_Å": {"In109": "O118 2.14, O139 2.17, O95 2.17, O84 2.20, O122 2.20, O99 2.33", "In115": "O95 2.10, O96 2.14, O92 2.19, O124 2.19, O130 2.21, O128 2.35", "O130": "H138 0.97, H141 1.11, In115 2.21", "O139": "O140 1.46, In109 2.17", "H141": "O130 1.11"}, "bader_charges_e": {"In109": 1.97, "In115": 1.96, "O130": -1.23, "O139": -0.66, "H141": 0.65}, "gap_eV": {"r²SCAN+rVV10": 1.43, "HSE06-D3(BJ)": 2.61}, "dipole_e_Å": -0.2}, {"state": "intermediate 1", "is": "a minimum", "energy_eV": -1.23, "lengths_Å": {"H141–O130": 1.04, "In109–O139": 2.25, "O139–H141": 1.47, "In109–O130": 3.98, "In115–O130": 2.26}, "stiff_vibrations_per_cm": [1680, 2373, 3662, 3764, 3806], "bonded_neighbours_Å": {"In109": "O118 2.12, O95 2.17, O84 2.22, O122 2.22, O139 2.25, O99 2.28", "In115": "O95 2.09, O96 2.13, O92 2.17, O124 2.22, O130 2.26, O128 2.33", "O130": "H138 0.97, H141 1.04, In115 2.26", "O139": "O140 1.47, In109 2.25", "H141": "O130 1.04"}, "bader_charges_e": {"In109": 1.97, "In115": 1.96, "O130": -1.24, "O139": -0.62, "H141": 0.65}, "gap_eV": {"r²SCAN+rVV10": 1.79, "HSE06-D3(BJ)": 2.77}, "dipole_e_Å": -0.06, "other_bonds_since_the_reactants": "In104–O140 formed"}, {"state": "saddle 2", "is": "a saddle", "energy_eV": -1.12, "lengths_Å": {"H141–O130": 0.98, "In109–O139": 2.26, "O139–H141": 1.77, "In109–O130": 4.53, "In115–O130": 2.44}, "angles_deg": {"O139–H141–O130": 143, "In109–O130–H141": 37, "In115–O130–H141": 87, "H141–O139–In109": 138, "O130–In109–O139": 24}, "imaginary_wavenumber_per_cm": 62, "stiff_vibrations_per_cm": [1666, 3368, 3415, 3740, 3795], "bonded_neighbours_Å": {"In109": "O118 2.14, O95 2.18, O84 2.20, O122 2.21, O139 2.26, O99 2.28", "In115": "O95 2.09, O96 2.13, O92 2.21, O124 2.24, O128 2.33, O130 2.44", "O130": "H138 0.98, H141 0.98, In115 2.44", "O139": "O140 1.47, In109 2.26", "H141": "O130 0.98"}, "bader_charges_e": {"In109": 1.96, "In115": 1.96, "O130": -1.24, "O139": -0.64, "H141": 0.63}, "gap_eV": {"r²SCAN+rVV10": 1.78, "HSE06-D3(BJ)": 2.76}, "dipole_e_Å": -0.09, "other_bonds_since_the_reactants": "In104–O140 formed"}, {"state": "the path's end", "is": "a minimum", "energy_eV": -1.14, "lengths_Å": {"H141–O130": 0.97, "In109–O139": 2.37, "O139–H141": 2.13, "In109–O130": 4.97, "In115–O130": 2.84}, "stiff_vibrations_per_cm": [1684, 3363, 3712, 3734, 3753], "bonded_neighbours_Å": {"In109": "O118 2.14, O95 2.17, O122 2.20, O84 2.20, O99 2.26, O139 2.37", "In115": "O95 2.09, O96 2.13, O124 2.21, O92 2.24, O128 2.29, O139 2.36", "O130": "H141 0.97, H138 0.98", "O139": "O140 1.47, In115 2.36, In109 2.37", "H141": "O130 0.97"}, "bader_charges_e": {"In109": 1.95, "In115": 1.97, "O130": -1.23, "O139": -0.64, "H141": 0.59}, "gap_eV": {"r²SCAN+rVV10": 1.78, "HSE06-D3(BJ)": 2.75}, "dipole_e_Å": -0.17, "other_bonds_since_the_reactants": "In104–O140 and In115–O139 formed"}, {"state": "the surface after the step", "is": "a minimum", "lengths_Å": {"In109–O139": 2.4}, "stiff_vibrations_per_cm": [3762, 3814], "bonded_neighbours_Å": {"In109": "O118 2.15, O95 2.16, O122 2.20, O84 2.21, O99 2.26, O139 2.40", "In115": "O95 2.09, O96 2.14, O124 2.17, O92 2.25, O139 2.29, O128 2.30", "O139": "O140 1.47, In115 2.29, In109 2.40"}, "bader_charges_e": {"In109": 1.95, "In115": 1.97, "O139": -0.63}, "gap_eV": {"r²SCAN+rVV10": 1.74, "HSE06-D3(BJ)": 2.74}, "band_edges_from_the_vacuum_eV": {"r²SCAN+rVV10": {"highest_filled": -5.73, "lowest_empty": -3.99}, "HSE06-D3(BJ)": {"highest_filled": -6.43, "lowest_empty": -3.69}}, "dipole_e_Å": 0.01, "other_bonds_since_the_reactants": "In104–O140 and In115–O139 formed"}, {"state": "the leaving gas", "is": "a molecule of H₂O", "lengths_Å": {"H141–O130": 0.96}, "stiff_vibrations_per_cm": [1642, 3812, 3914], "bonded_neighbours_Å": {"O130": "H141 0.96, H138 0.96", "H141": "O130 0.96"}, "bader_charges_e": {"O130": -1.13, "H141": 0.57}, "homo_lumo_gap_eV": {"r²SCAN+rVV10": 7.22, "HSE06-D3(BJ)": 7.97}}]}, "structures": {"about": "Positions in Å of the reacting groups and the atoms that hold them, with the vacuum along +z. The slab is periodic in its plane, so two bonded atoms may be printed a cell apart. The minima and saddles are r²SCAN+rVV10's.", "the path's start": "O84 6.85 0.06 12.13; O92 12.68 0.95 13.30; O95 9.08 0.76 13.63; O96 10.75 -1.73 13.50; O99 7.52 -2.17 13.80; In104 9.25 -3.31 13.94; In109 7.15 0.09 14.28; In115 10.94 0.20 14.45; O118 5.29 -0.84 14.83; O122 7.01 2.20 14.83; O124 10.91 2.32 14.98; O128 12.76 -1.03 15.34; O130 10.19 -0.36 16.38; H138 10.35 0.38 16.98; O139 7.76 -0.32 16.37; O140 7.09 -1.52 16.86; H141 8.84 -0.48 16.44; H142 6.21 -1.36 16.44", "saddle 1": "O84 6.86 0.07 12.15; O92 12.70 0.96 13.29; O95 9.10 0.77 13.64; O96 10.75 -1.73 13.51; O99 7.51 -2.18 13.75; In104 9.24 -3.31 13.95; In109 7.17 0.05 14.33; In115 10.97 0.21 14.40; O118 5.28 -0.83 14.80; O122 7.02 2.18 14.86; O124 10.92 2.33 14.98; O128 12.75 -1.00 15.33; O130 10.33 -0.11 16.49; H138 10.41 0.77 16.87; O139 7.94 -0.44 16.29; O140 7.56 -1.78 16.71; H141 9.25 -0.33 16.47; H142 6.64 -1.61 16.95", "saddle 2": "O84 6.88 0.06 12.13; O92 12.67 0.96 13.31; O95 9.14 0.82 13.57; O96 10.76 -1.73 13.51; O99 7.48 -2.21 13.73; In104 9.26 -3.29 14.01; In109 7.25 -0.01 14.30; In115 10.93 0.18 14.44; O118 5.34 -0.82 14.79; O122 7.04 2.11 14.89; O124 10.89 2.34 15.01; O128 12.72 -1.03 15.32; O130 10.96 0.48 16.86; H138 10.90 1.42 16.60; O139 8.79 -0.62 15.84; O140 9.05 -2.04 16.10; H141 10.03 0.15 16.86; H142 8.31 -2.27 16.68", "the path's end": "O84 6.88 0.06 12.12; O92 12.66 0.96 13.30; O95 9.13 0.84 13.52; O96 10.77 -1.75 13.48; O99 7.50 -2.19 13.78; In104 9.27 -3.30 14.01; In109 7.28 0.00 14.29; In115 10.90 0.16 14.42; O118 5.36 -0.80 14.78; O122 7.04 2.10 14.89; O124 10.89 2.29 15.04; O128 12.65 -0.98 15.34; O130 11.26 0.70 17.18; H138 11.14 1.52 16.65; O139 9.07 -0.54 15.75; O140 9.31 -1.95 16.07; H141 10.37 0.32 17.21; H142 8.64 -2.11 16.75"}, "notes_on_the_results": {"doubts": ["The path's start lies 0.42 eV above the adsorbed complex. No path up to it was converged, so a higher saddle may lie there. Or a much easier way may start from that complex.", "At saddle 1 none of the step's own bonds is clearly forming or breaking: each is either well beyond a bond's length or little changed by the unstable mode, in which H142 moves most. So it's either a very loose saddle or that of another motion on the way, such as a group's turning. Values that rest on it are this path's, and a better path may lie lower.", "In the adsorbed complex, from which the barrier counts, the gas is bonded to In104 and not to the reacting site. It binds there by 1.52 eV in r²SCAN+rVV10, so much of that value may be its release, and not the reaction's own barrier."]}, "run_times": ["search for the step's paths with the learned potential PET-MAD and D3(BJ) (142 atoms): 3,990 s on 16 vCPUs (Intel Xeon).", "first guesses at the step's saddles with the learned potential PET-MAD and D3(BJ) (142 atoms): 419 s on 16 vCPUs (Intel Xeon).", "searches for saddles and their ends with a learned potential, and not DFT, 3 runs (142 atoms): 20 to 220 s each on one shared H100.", "turning groups about their bonds, with no energies: 3 s on 4 vCPUs (AMD EPYC).", "relaxations with a learned potential, and not DFT, 2 runs (139 to 142 atoms): 51 to 55 s each on one shared H100.", "checks of the proposed structures with the learned potential PET-MAD and D3(BJ), 2 runs (142 atoms): 48 to 186 s each on 8 vCPUs (AMD EPYC, Intel Xeon).", "r²SCAN+rVV10 relaxation in our DFT code, with the learned potential PET-MAD choosing the steps, 11 runs (138 to 142 atoms): 39 to 293 s each on 16 vCPUs (AMD EPYC, Intel Xeon).", "r²SCAN+rVV10 single point in our DFT code, with a search for lower electronic states, 16 runs (138 to 142 atoms): 71 to 278 s each on 16 vCPUs (AMD EPYC, AMD EPYC 9755, Intel Xeon, Intel Xeon 6975P-C).", "r²SCAN+rVV10 relaxation of a molecule in our DFT code, with the learned potential PET-MAD choosing the steps, 2 runs (3 to 4 atoms): 17 to 18 s each on 8 vCPUs (AMD EPYC).", "r²SCAN+rVV10 single point of a molecule in our DFT code, with a search for lower electronic states, 2 runs (3 to 4 atoms): 15 to 17 s each on 8 vCPUs (AMD EPYC).", "r²SCAN+rVV10 search for saddles and their ends in our DFT code, with the learned potential PET-MAD choosing the steps (142 atoms): 7,570 s on 16 vCPUs (Intel Xeon).", "search for the lowest product with the learned potential PET-MAD and D3(BJ) (142 atoms): 535 s on 16 vCPUs (AMD EPYC).", "rev-vdW-DF2 single point of a molecule in our DFT code, with a search for lower electronic states, 2 runs (3 to 4 atoms): 15 to 37 s each on 8 vCPUs (AMD EPYC, Intel Xeon).", "RPBE single point of a molecule in our DFT code, with a search for lower electronic states, 2 runs (3 to 4 atoms): 8 s each on 8 vCPUs (AMD EPYC).", "HSE06-D3(BJ) single point of a molecule in our DFT code, with a search for lower electronic states, 2 runs (3 to 4 atoms): 13 to 15 s each on 8 vCPUs (AMD EPYC).", "ωB97M-V single point of a molecule in our DFT code, with a search for lower electronic states, 2 runs (3 to 4 atoms): 37 to 107 s each on 8 vCPUs (AMD EPYC, Intel Xeon).", "rev-vdW-DF2 single point in our DFT code, with a search for lower electronic states, 2 runs (138 to 142 atoms): 107 to 287 s each on 16 vCPUs (AMD EPYC 9755, Intel Xeon).", "RPBE single point in our DFT code, with a search for lower electronic states, 2 runs (138 to 142 atoms): 46 to 68 s each on 16 vCPUs (AMD EPYC 9755, Intel Xeon).", "HSE06-D3(BJ) single point in our DFT code, with a search for lower electronic states, 2 runs (138 to 142 atoms): 18 to 19 s each on one H100.", "ωB97M-V single point in our DFT code, with a search for lower electronic states, 2 runs (138 to 142 atoms): 38 to 41 s each on one H100.", "rev-vdW-DF2 single points on 5 structures in our DFT code, with a search for lower electronic states (142 atoms): 268 s on 16 vCPUs (AMD EPYC).", "RPBE single points on 5 structures in our DFT code, with a search for lower electronic states (142 atoms): 233 s on 16 vCPUs (AMD EPYC).", "HSE06-D3(BJ) single points on 5 structures in our DFT code, with a search for lower electronic states (142 atoms): 83 s on one H100.", "ωB97M-V single points on 5 structures in our DFT code, with a search for lower electronic states (142 atoms): 180 s on one H100.", "r²SCAN+rVV10 force constants by finite differences in our DFT code, 7 runs (138 to 142 atoms): 708 to 2,671 s each on 16 vCPUs (AMD EPYC, Intel Xeon).", "r²SCAN+rVV10 force constants by finite differences in our DFT code, 2 runs (3 to 4 atoms): 40 to 62 s each on 8 vCPUs (AMD EPYC)."]}